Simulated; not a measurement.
{"formula": "Hf3Zr2In2", "space_group": "C2/m", "property": "orbital make-up of the electronic states", "method": {"name": "r²SCAN, with Löwdin's projections of the states", "program": "our DFT code", "known_error": "In our tests on 61 crystals, our DFT code and VASP agreed within 0.05 eV on a centre and 1 point on a share nine times in ten, but another choice of orbitals often changes a share by 10 to 60% of itself, and typically moves a centre by 0.1 eV, or by 0.3 for an early metal's d and 0.7 for a metal's p."}, "notes": ["Our DFT code projects the states on free atoms' orbitals, made orthogonal by Löwdin's method, and our own script averages over energy, so counts and shares are approximate.", "A shell's centre is the mean energy of the middle 80% of its filled states, over all its element's atoms, and its marks are the means around their 10% and 90% points. Its count includes its share of the bonds, so a formally empty shell has one too.", "Energies are from the Fermi level, and states are counted down to −17 eV. A shell may have gaps between its marks, so its centre is a mean and needn't be a level. Weight in a distant band can pull a mark far out, and the centre too.", "Densities of states are of both spins, and are converged to about 5%, except beside narrow peaks and in dips. Those at the Fermi level are averaged over about 0.1 eV, so beside a steep edge they take in its tail.", "The rest of the states lies in shells that aren't named, such as most elements' outer s, or in no orbital, as between the atoms. Most metals' empty p shells aren't projected on, so their neighbours' counts and shares take in part of that weight.", "These states are calculated without spin–orbit coupling, which would split Hf 5d and In 5p."], "structure": {"cell": {"a": 10.418, "b": 4.163, "c": 7.182, "beta": 95.55}, "sites": [["Hf", "2a", 0, 0, 0], ["Hf", "4i", 0.2813, 0, 0.8593], ["Zr", "4i", 0.1432, 0, 0.4265], ["In", "4i", 0.4269, 0, 0.2789]], "relaxed_in": "r²SCAN", "starting_structure": "a calculated one from the Alexandria database"}, "values": {"filled_shells": {"Hf 5d": {"electrons_per_atom": 3.0, "centre_eV": -1.53, "lower_mark_eV": -4.1, "upper_mark_eV": -0.3}, "Zr 4d": {"electrons_per_atom": 3.1, "centre_eV": -1.4, "lower_mark_eV": -3.9, "upper_mark_eV": -0.3}, "In 5s": {"electrons_per_atom": 1.1, "centre_eV": -6.23, "lower_mark_eV": -7.6, "upper_mark_eV": -3.4}, "In 5p": {"electrons_per_atom": 2.4, "centre_eV": -2.45, "lower_mark_eV": -4.9, "upper_mark_eV": -0.6}}, "states_at_the_fermi_level_per_eV_per_atom": 0.75, "mean_states_per_eV_per_atom_in_ranges_from_the_fermi_level": {"−1.5 to 0 eV": 1.05, "−0.3 to 0 eV": 0.87, "0 to 0.3 eV": 0.77, "0 to 1.5 eV": 0.79}, "shares_at_the_fermi_level_percent": {"Hf 5d": 49, "Zr 4d": 29, "In 5p": 13, "In 5s": 1, "the rest": 7}, "states_at_the_fermi_level_per_eV_per_atom_of_its_element": {"Hf 5d": 0.86, "Zr 4d": 0.76, "In 5s": 0.02, "In 5p": 0.34}}, "ground_state": {"method": "r²SCAN", "program": "our DFT code", "energy_above_hull_meV_per_atom": 37, "magnetic_order": "none"}, "notes_on_the_results": {"notes": ["Within 1.5 eV of the Fermi level the density of states, per eV and atom and averaged over about 0.1 eV, is highest (1.33) at −0.65 eV. It stays above half of that from −2.08 to +1.33 eV, which reaches beyond those 1.5 eV. Within 1.5 eV of the Fermi level it is lowest (0.49) at +1.45 eV."]}, "run_times": {"this_property": ["Our DFT code, r²SCAN single point with density of states (7 atoms, 405 k-points, 2,601-point k-mesh for the density of states): 42 s on 16 vCPUs (AMD EPYC)."]}}